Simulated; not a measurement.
{"formula": "SbAs2Se6", "space_group": "C2/c", "property": "orbital make-up of the electronic states", "method": {"name": "r²SCAN+rVV10, with Löwdin's projections of the states", "program": "our DFT code", "known_error": "In our tests on 61 crystals, our DFT code and VASP agreed within 0.05 eV on a centre and 1 point on a share nine times in ten, but another choice of orbitals often changes a share by 10 to 60% of itself, and typically moves a centre by 0.1 eV, or by 0.3 for an early metal's d and 0.7 for a metal's p."}, "notes": ["Our DFT code projects the states on free atoms' orbitals, made orthogonal by Löwdin's method, and our own script averages over energy, so counts and shares are approximate.", "A shell's centre is the mean energy of the middle 80% of its filled states, over all its element's atoms, and its marks are the means around their 10% and 90% points. Its count includes its share of the bonds, so a formally empty shell has one too.", "Energies are from the Fermi level, and states are counted down to −17 eV. A shell may have gaps between its marks, so its centre is a mean and needn't be a level. Weight in a distant band can pull a mark far out, and the centre too.", "Densities of states are of both spins, and are converged to about 5%, except beside narrow peaks and in dips. Those at the Fermi level are averaged over about 0.1 eV, so beside a steep edge they take in its tail.", "The rest of the states lies in shells that aren't named, such as most elements' outer s, or in no orbital, as between the atoms.", "These states are calculated without spin–orbit coupling, which would split Sb 5p and Se 4p."], "structure": {"cell": {"a": 13.82, "b": 10.721, "c": 7.001, "beta": 118.49}, "sites": [["Sb", "4e", 0, 0.0921, 0.25], ["As", "8f", 0.2069, 0.4232, 0.3963], ["Se", "8f", 0.0698, 0.4274, 0.6009], ["Se", "8f", 0.1339, 0.1008, 0.7018], ["Se", "8f", 0.1504, 0.2315, 0.1964]], "relaxed_in": "r²SCAN+rVV10", "starting_structure": "a calculated one from the Alexandria database"}, "values": {"filled_shells": {"Sb 5s": {"electrons_per_atom": 1.8, "centre_eV": -9.15, "lower_mark_eV": -13.7, "upper_mark_eV": -2.3}, "Sb 5p": {"electrons_per_atom": 2.5, "centre_eV": null, "lower_mark_eV": null, "upper_mark_eV": -2.1}, "As 4s": {"electrons_per_atom": 1.9, "centre_eV": -10.56, "lower_mark_eV": -14.8, "upper_mark_eV": -2.7}, "As 4p": {"electrons_per_atom": 2.8, "centre_eV": null, "lower_mark_eV": null, "upper_mark_eV": -1.8}, "Se 4p": {"electrons_per_atom": 4.3, "centre_eV": -3.02, "lower_mark_eV": -6.7, "upper_mark_eV": -0.8}}, "states_at_the_fermi_level_per_eV_per_atom": 0.28, "mean_states_per_eV_per_atom_in_ranges_from_the_fermi_level": {"−1.5 to 0 eV": 0.56, "−0.3 to 0 eV": 0.28, "0 to 0.3 eV": 0.26, "0 to 1.5 eV": 0.2}, "shares_at_the_fermi_level_percent": {"Se 4p": 74, "Sb 5s": 11, "As 4p": 5, "As 4s": 4, "Sb 5p": 3, "the rest": 3}, "states_at_the_fermi_level_per_eV_per_atom_of_its_element": {"Sb 5s": 0.27, "Sb 5p": 0.073, "As 4s": 0.056, "As 4p": 0.061, "Se 4p": 0.31}}, "ground_state": {"method": "r²SCAN+rVV10", "program": "our DFT code", "energy_above_hull_meV_per_atom": 111, "magnetic_order": "none"}, "notes_on_the_results": {"notes": ["Part of Sb 5p lies far down, among the s bands, which pull its lower mark down to −12.6 eV, and can pull its centre too, which comes out at −4.82 eV, so neither is given as a value.", "Part of As 4p lies far down, among the s bands, which pull its lower mark down to −11.0 eV, and can pull its centre too, which comes out at −4.47 eV, so neither is given as a value.", "Within 1.5 eV of the Fermi level the density of states, per eV and atom and averaged over about 0.1 eV, is highest (0.86) at −1.25 eV. Unaveraged, it is under 0.002, as in a gap or a very light band, from about +0.67 to +1.07 eV."]}, "run_times": {"this_property": ["Our DFT code, r²SCAN+rVV10 single point with density of states (18 atoms, 150 k-points, 704-point k-mesh for the density of states): 97 s on 16 vCPUs (AMD EPYC)."]}}